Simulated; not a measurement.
{"formula": "Zr5Pb3", "space_group": "P6_3/mcm", "property": "relaxed structure and ground state", "method": {"name": "MS2", "program": "VASP 6.6.1", "in_general": "The crystal is relaxed with density functional theory in VASP, a plane-wave PAW code, using MS2, a meta-GGA functional, with spin. DFT starts from a learned potential's guess (PET-MAD or PET-OMat) where that lies near the starting structure, and from the starting structure too where the guess goes far. A few collinear magnetic orders are tried wherever a moment survives, and the relaxation keeps the starting symmetry unless such an order lowers it. All this is at 0 K, for perfectly ordered crystals, without zero-point energy, spin–orbit coupling, a Hubbard U or long-range dispersion forces. VASP gives the energies, forces and stresses, and our own optimiser moves the atoms and the cell, with the stress corrected for the finite cutoff. In our tests, runs on one structure settled in states up to 0.17 eV per atom apart, and volumes were up to 8% too small."}, "structure": {"cell": {"a": 8.571, "c": 5.827}, "sites": [["Zr", "4d", "1/3", "2/3", 0], ["Zr", "6g", 0.2469, 0, 0.25], ["Pb", "6g", 0.6084, 0, 0.25]], "relaxed_in": "MS2", "starting_structure": "a measured one from the Crystallography Open Database", "before_relaxation": {"space_group": "P6_3/mcm", "cell": {"a": 8.529, "c": 5.852}, "sites": [["Zr", "4d", "1/3", "2/3", 0], ["Zr", "6g", 0.25, 0, 0.25], ["Pb", "6g", 0.61, 0, 0.25]]}}, "values": {"volume_Å3_per_atom": 23.17, "density_g_per_cm3": 9.65, "formation_energy_eV_per_atom": -0.405, "band_gap_eV": 0.0, "magnetic_order": "none"}, "measured": ["Measured at an unlisted temperature: a = 8.529 Å and c = 5.852 Å (Monatshefte für Chemie 84, 169, 1953; COD 1522609). The relaxed volume is 0.6% larger. In the measured cell, the relaxed fractional coordinates put every atom within 0.03 Å of its measured place."], "notes_on_the_results": {"notes": ["Relaxed Zr₅Pb₃: space group P6_3/mcm, 16 atoms in the primitive cell, 23.17 Å³ per atom, 9.65 g/cm³", "Neighbours: Zr1 has 8 Zr (2 at 2.91 and 6 at 3.60 Å) and 6 Pb at 3.02 Å. Zr2 has 5 Pb (2 at 2.94, 1 at 3.10 and 2 at 3.17 Å) and 10 Zr (8 at 3.60 and 2 at 3.66 Å). Pb has 9 Zr at 2.94 to 3.17 Å and 2 Pb at 3.46 Å.", "Formation energy: −0.405 eV per atom, from hcp Zr (space group P6_3/mmc) and fcc Pb (space group Fm-3m).", "Magnetism: no moments. No lower state came from starting with parallel spins. The first, coarse run had moments, which died in the relaxation.", "Band gap (MS2): none, so it is a metal. The density of states at the Fermi level, averaged over about 0.1 eV, is 0.57 per eV per atom."]}, "run_times": {"this_calculation": ["VASP, MS2 single point, 3 runs (16 atoms, light settings): from 8.0 min (96 k-points) to 23 min (96 k-points, spin-polarised) on 4 vCPUs, summing to 40 min.", "VASP, MS2 single point (16 atoms, 175 k-points): 5.5 min on 16 vCPUs (AMD EPYC).", "The learned potential PET-OMat, finite-difference Hessian to precondition DFT's relaxation, 3 runs (16 atoms): 10 to 11 s each on 4 vCPUs (AMD EPYC), summing to 31 s.", "VASP, MS2 relaxation, 3 runs (16 atoms): from 13 min (175 k-points, 3 steps) to 16 min (80 k-points, spin-polarised, 4 steps) on 16 vCPUs (AMD EPYC), summing to 44 min.", "VASP, MS2 single point with band energies (16 atoms, 175 k-points, bands at 47 k-points): 16 min on 16 vCPUs (AMD EPYC).", "Together these used 20 vCPU-hours."]}}